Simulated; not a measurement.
{"formula": "C19H14O3", "space_group": "P-1", "property": "relaxed structure and formation energy", "method": {"name": "r²SCAN+rVV10", "program": "dft", "known_error": "On molecular and organic crystals with hydrogen in our tests, none with a Hubbard U, it put 14 formation energies 0.1 eV per atom below their measured enthalpies, and made volumes 5% too small, on average. Its competing phases and elements may have used any of our builds. Put on one zero, their energies agreed within 0.13 meV per atom in nine of ten, but about one magnetic run in fifty ended in another state."}, "notes": ["The hull is built from a list of measured and predicted phases of these elements, in the same method. Most of those were relaxed by a learned potential and then loosely by DFT, which in a few left the potential's cell as it was.", "The formation energy leaves out zero-point energy, which matters with so much hydrogen.", "The cohesive energy is relative to free atoms, and not to free molecules.", "An organic compound can lie far above the hull and still keep, since its bonds change only over high barriers.", "The groups are judged by their atoms' distances, and leave out bonds to metals.", "A label such as C1 counts that element's sites, in the structure's order.", "The formation energy is relative to graphite, H₂ molecules and O₂ molecules.", "Our list of phases has no other structure of this formula, so none was compared.", "In a crystal of molecules, the gap in r²SCAN+rVV10 was typically 35 to 45% narrower than by G₀W₀ in our tests."], "values": {"formation_energy_eV_per_atom": -0.143, "energy_above_hull_meV_per_atom": 196, "cohesive_energy_eV_per_atom": 5.36, "band_gap_eV": 2.53, "gap_is_direct": false, "least_direct_gap_eV": 2.65, "density_g_per_cm3": 1.41, "volume_Å3_per_atom": 9.53, "magnetic_order": "none", "covalent_groups_of_non_metals_per_formula_unit": {"C19H14O3": 1}, "dimensions_of_bonding": 0, "is_polar": false, "nearest_neighbours_Å": {"C–H": 1.08, "C–O": 1.22, "C–C": 1.37}, "neighbours": {"C1, C4, C7, C8, C12, C13, C14, C15, C16, C18 and C19": "1 H at 1.08 to 1.09 Å and 2 C at 1.37 to 1.41 Å (C–C–C 120 to 122°)", "C2, C3, C5, C6 and C17": "3 C at 1.38 to 1.49 Å", "C9": "2 O at 1.22 and 1.34 Å (124° apart) and 1 C at 1.48 Å", "C10": "3 H at 1.09 Å and 1 O at 1.44 Å", "C11": "1 O at 1.23 Å and 2 C at 1.49 Å", "H1, H2, H3, H4, H5, H6, H7, H8, H9, H10, H11, H12, H13 and H14": "1 C at 1.08 to 1.09 Å", "O1 and O3": "1 C at 1.22 to 1.23 Å", "O2": "2 C at 1.34 and 1.44 Å (116° apart)"}, "lowest_mixture_of_other_formulas": [{"formula": "C", "share_of_atoms": 0.472}, {"formula": "CH4", "space_group": "I-43m", "share_of_atoms": 0.278, "formation_energy_eV_per_atom": -0.258, "structure_is_from": "the Materials Project"}, {"formula": "H2O", "space_group": "R-3", "share_of_atoms": 0.25, "formation_energy_eV_per_atom": -1.067, "structure_is_from": "the Materials Project"}], "energy_above_that_mixture_meV_per_atom": 196}, "structure": {"cell": {"a": 8.217, "b": 8.481, "c": 10.768, "alpha": 87.28, "beta": 69.37, "gamma": 77.83}, "sites": [["C", "2i", 0.011, 0.2471, 0.4913], ["C", "2i", 0.0105, 0.1074, 0.6968], ["C", "2i", 0.0935, 0.127, 0.5573], ["C", "2i", 0.0965, 0.9848, 0.7593], ["C", "2i", 0.1509, 0.6554, 0.4413], ["C", "2i", 0.1578, 0.7903, 0.2357], ["C", "2i", 0.1902, 0.2693, 0.0802], ["C", "2i", 0.2363, 0.678, 0.3051], ["C", "2i", 0.2412, 0.5263, 0.5062], ["C", "2i", 0.2456, 0.4157, 0.7099], ["C", "2i", 0.2451, 0.7866, 0.0884], ["C", "2i", 0.2548, 0.8854, 0.687], ["C", "2i", 0.2576, 0.0246, 0.4868], ["C", "2i", 0.2818, 0.3349, 0.1446], ["C", "2i", 0.2825, 0.1835, 0.9604], ["C", "2i", 0.3361, 0.9047, 0.5499], ["C", "2i", 0.4417, 0.7668, 0.0325], ["C", "2i", 0.4651, 0.3151, 0.0897], ["C", "2i", 0.4655, 0.1677, 0.9032], ["H", "2i", 0.0376, 0.9684, 0.8646], ["H", "2i", 0.076, 0.2596, 0.3859], ["H", "2i", 0.0468, 0.2849, 0.1231], ["H", "2i", 0.161, 0.4353, 0.8137], ["H", "2i", 0.2092, 0.4033, 0.2369], ["H", "2i", 0.2567, 0.2929, 0.6773], ["H", "2i", 0.211, 0.1307, 0.9115], ["H", "2i", 0.3175, 0.7909, 0.7366], ["H", "2i", 0.3189, 0.0437, 0.3816], ["H", "2i", 0.3642, 0.601, 0.2543], ["H", "2i", 0.3775, 0.4377, 0.6938], ["H", "2i", 0.4604, 0.824, 0.4963], ["H", "2i", 0.4623, 0.8984, 0.1905], ["H", "2i", 0.4617, 0.6347, 0.8612], ["O", "2i", 0.1582, 0.7925, 0.0157], ["O", "2i", 0.1596, 0.5306, 0.6382], ["O", "2i", 0.3741, 0.4274, 0.4468]], "relaxed_in": "r²SCAN+rVV10", "before_relaxation": {"source": "a measured one from the Crystallography Open Database", "space_group": "P-1", "cell": {"a": 8.323, "b": 8.832, "c": 10.885, "alpha": 86.92, "beta": 69.72, "gamma": 76.47}, "sites": [["C", "2i", 0.0118, 0.2431, 0.4918], ["C", "2i", 0.0132, 0.1086, 0.6946], ["C", "2i", 0.0937, 0.1243, 0.5578], ["C", "2i", 0.0973, 0.9876, 0.7574], ["C", "2i", 0.1459, 0.6578, 0.4428], ["C", "2i", 0.1526, 0.7861, 0.2388], ["C", "2i", 0.2053, 0.2613, 0.0744], ["C", "2i", 0.2285, 0.6752, 0.3076], ["C", "2i", 0.235, 0.531, 0.5085], ["C", "2i", 0.2365, 0.4236, 0.7117], ["C", "2i", 0.2386, 0.7832, 0.0928], ["C", "2i", 0.2519, 0.8884, 0.6875], ["C", "2i", 0.2554, 0.021, 0.4889], ["C", "2i", 0.2913, 0.3261, 0.1376], ["C", "2i", 0.2981, 0.1819, 0.9563], ["C", "2i", 0.3319, 0.9047, 0.553], ["C", "2i", 0.4333, 0.7663, 0.037], ["C", "2i", 0.4725, 0.311, 0.0834], ["C", "2i", 0.4779, 0.1695, 0.8995], ["H", "2i", 0.0457, 0.9751, 0.8489], ["H", "2i", 0.0672, 0.2543, 0.4005], ["H", "2i", 0.0818, 0.2714, 0.1122], ["H", "2i", 0.169, 0.4408, 0.8056], ["H", "2i", 0.2268, 0.3814, 0.2188], ["H", "2i", 0.2381, 0.3192, 0.6844], ["H", "2i", 0.2387, 0.1354, 0.9136], ["H", "2i", 0.3058, 0.8072, 0.7311], ["H", "2i", 0.3111, 0.0325, 0.3977], ["H", "2i", 0.3395, 0.6083, 0.263], ["H", "2i", 0.3574, 0.4327, 0.695], ["H", "2i", 0.4396, 0.8348, 0.5061], ["H", "2i", 0.4593, 0.883, 0.1831], ["H", "2i", 0.4682, 0.6464, 0.8714], ["O", "2i", 0.1527, 0.7888, 0.0208], ["O", "2i", 0.1555, 0.539, 0.6384], ["O", "2i", 0.364, 0.4325, 0.4511]]}}, "measured": ["Measured at 200 K: a = 8.323 Å, b = 8.832 Å, c = 10.885 Å, α = 86.92°, β = 69.72° and γ = 76.47° (Janreddy et al., Organic & biomolecular chemistry, 2014; COD 7154000). The relaxed volume is 5.9% smaller. In the measured cell, the relaxed fractional coordinates put every atom but H within 0.13 Å of its measured place, and every H within 0.28 Å. A measured place of H is often rough, above all where it was found with X-rays, which hardly see H and put it too near the atom that it is bonded to."], "notes_on_the_results": {"notes": ["DFT reaches this structure both by itself and after a learned potential has taken the relaxation's first steps. No distortion of lower symmetry was looked for, except any that an order of spins or orbitals brings, so the crystal may be unstable against one.", "Its volume ends 6% smaller than in the measured structure from which it began. The calculation leaves out thermal and zero-point expansion.", "The strongest bonds, judged by their lengths, form separate C₁₉H₁₄O₃ groups, and the shortest contact between those is H–H at 2.10 Å. Between atoms other than H it is O–O at 3.16 Å.", "No moments survive from a start with parallel spins.", "The band gap is indirect, from the zone-boundary point k = (0.5, 0.5, 0) to the zone-boundary point k = (0, 0, 0.5). The least direct gap lies at a point near k = (0.22, 0.21, −0.35). Here k is in the reciprocal axes of the conventional cell."]}, "run_times": {"relaxation_and_ground_state": ["The learned potential PET-MAD, first guess at the structure, which DFT may not use (72 atoms): 75 s on 4 vCPUs (AMD EPYC).", "r²SCAN+rVV10 single point, 2 runs (72 atoms, spin-polarised): 10 s (12 k-points) and 12 s (18 k-points) on 16 vCPUs (AMD EPYC).", "r²SCAN+rVV10 relaxation, 4 runs (72 atoms): from 9 s (18 k-points, 2 steps) to 52 s (12 k-points, 14 steps) on 16 vCPUs, summing to 1.9 min.", "r²SCAN+rVV10 single point with band energies, 3 runs (72 atoms, 18 k-points): from 9 s (bands at 15 k-points) to 23 s (bands at 70 k-points) on 16 vCPUs (AMD EPYC), summing to 48 s.", "Together these used 54 vCPU-minutes."]}}